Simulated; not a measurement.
{"formula": "PuH2Cl8", "space_group": "P-1", "property": "refractive index and optical absorption", "method": {"name": "r²SCAN+rVV10 by independent particles, moved to HSE06's gap, without excitons, local fields, phonons or spin–orbit coupling", "program": "dft", "known_error": "We have no test on magnets, and in our tests on 54 other crystals with direct gaps over 1.2 eV, it missed the refractive index measured below the gap by 3% on average."}, "notes": ["Spin–orbit coupling, which is left out, splits a partly filled f shell, and may change the gap and this spectrum markedly.", "The onsets share the error of HSE06's gap. We have no test on such magnets, and in our tests on four magnetic dioxides of actinides HSE06 missed the measured gap by 0.3 eV on average.", "Coordinates of k are in the reciprocal axes of the conventional cell.", "The remaining notes are on the crystal's structure and ground state.", "A partly filled 5f shell has several states in r²SCAN, and a calculation can end in one that is up to 0.1 eV per atom above the lowest, with another gap and another ranking of the magnetic orders. An order of the 5f electrons can distort a crystal far more here than it really does: in our tests it strained a cubic one by 3.5%.", "r²SCAN puts the filled 5f levels of plutonium too high and the empty ones too low, so the real gap may be much wider than r²SCAN's, as it was by 1.5 to 2 eV in our tests of three dioxides.", "r²SCAN+rVV10 can choose the wrong magnetic order, or give one to a crystal that really has none."], "caution": "Some of these results are doubtful; see the notes after them.", "structure": {"cell": {"a": 5.963, "b": 7.083, "c": 7.286, "alpha": 62.23, "beta": 89.83, "gamma": 89.18}, "sites": [["Pu", "1a", 0, 0, 0], ["H", "2i", 0.2838, 0.4918, 0.6532], ["Cl", "2i", 0.2348, 0.1497, 0.6827], ["Cl", "2i", 0.2355, 0.6772, 0.1541], ["Cl", "2i", 0.2402, 0.165, 0.1535], ["Cl", "2i", 0.2985, 0.6731, 0.6543]], "relaxed_in": "r²SCAN+rVV10", "starting_structure": "a calculated one from the Alexandria database"}, "values": {"refractive_index_at_long_wavelengths": 2.17, "electronic_permittivity": 4.72, "refractive_index_at_589_nm": 2.55, "refractive_index_at_589_nm_by_polarisation": {"at 9° from b": 2.12, "at 29° from a": 2.72, "at 45° from c": 2.77}, "birefringence_at_long_wavelengths": 0.109, "birefringence_at_589_nm": 0.652, "abbe_number": null, "onset_of_direct_absorption_at_1_per_μm_eV": 1.7, "onset_above_band_gap_eV": 0.27, "onset_of_direct_absorption_at_10_per_μm_eV": 1.9, "direct_absorption_at_589_nm_per_μm": 17, "efficiency_of_an_ideal_solar_cell_0.5_μm_thick_by_direct_absorption_percent": 24.0}, "ground_state": {"method": "r²SCAN+rVV10", "program": "dft", "energy_above_hull_meV_per_atom": 117, "magnetic_order": "ferromagnetic", "kind_of_order_is_decided_in_this_method": false}, "notes_on_the_results": {"notes": ["Every transition is moved up by 0.86 eV, which makes the least direct gap 1.59 eV, as in HSE06. The band gap in HSE06 is 1.43 eV, and without phonons nothing is absorbed between the two.", "The transition across r²SCAN+rVV10's least direct gap, at the zone-boundary point k = (0.5, 0, −0.5), is forbidden or nearly so: its Kane energy 2|p|²/m is under 0.01 eV. No transition at that point up to 3.0 eV higher has a mean Kane energy of 1 eV.", "Some polarisation reaches 1 per μm at 1.68 eV, and at 1.80 eV all of them do, a spread of 0.13 eV. The first polarisation lies at 30° from b and the last at 34° from a, 65° apart.", "Up to 9 eV, the mean ε₂, smoothed by 0.1 eV, has 6 peaks, of which the lowest in energy and the most prominent are 5.2 at 2.3 eV, 4.2 at 4.7 eV, 1.8 at 6.3 eV and 2.4 at 8.5 eV.", "Light of 589 nm lies above the direct gap, so the index there is the real part of a complex one, which we haven't tested and which can change fast with the wavelength. The mean index doesn't rise from 656 nm to 486, where it is 2.91 and 1.48, so it has no Abbe number.", "Sunlight (AM1.5G) offers 31.6 mA/cm² above the band gap of 1.43 eV, of which a film 500 nm thick on a mirror, with no reflection at its front, absorbs 23.1 by direct transitions. With only the radiative loss of a perfect absorber with that gap, a film's efficiency would be 24.0%. That is as uncertain as the absorption near the edge.", "The shift exceeds the gap that it corrects, so the strength of the absorption near the edge is uncertain. Where that absorption is strong, the index is uncertain too, even at long wavelengths. In a magnet one shift for all transitions is crude, and those within an ion's own shell, which colour many such crystals, are missing. With Pu, spin–orbit coupling could lower the edge by anything from almost nothing to about 1.2 eV, and no value from this spectrum is corrected for that. If p, d or f levels of Pu form a band edge, spin–orbit coupling mixes them, which can brighten a weak or forbidden transition, though not one that parity forbids, and can shrink the spread between polarisations. r²SCAN+rVV10 misplaces the f levels of Pu, so the transitions from or to them are unreliable.", "The remaining notes are on the crystal's structure and ground state.", "The crystal's relaxation began in space group C2/m with 11 atoms in the primitive cell, and didn't keep that symmetry.", "The ground state's moments on plutonium are the spins alone, without the orbital moments that spin–orbit coupling brings. The real moments on plutonium, and their order, may be quite different, or they may vanish.", "The magnetic order is undecided, since the lowest states are too close to rank with confidence.", "The gap depends on the order: in r²SCAN+rVV10 and on the same k-points, another state, with opposed spins and no net moment, has a gap that is 0.19 eV wider."]}, "run_times": {"this_property": ["HSE06 single point with band energies (11 atoms, 36 k-points, bands at 7 k-points, spin-polarised): 6.7 min on 16 vCPUs (Intel Xeon).", "PBEsol+U single point, 5 runs (11 atoms, 12 k-points, spin-polarised): 9 to 16 s each on 4 vCPUs (Intel Xeon), summing to 62 s.", "PBEsol+U search for the lowest filling of the orbitals (11 atoms, 12 k-points, spin-polarised, light settings): 28 s on 4 vCPUs (Intel Xeon).", "HSE06 single point (11 atoms, 36 k-points, spin-polarised): 8.4 min on 16 vCPUs (Intel Xeon).", "r²SCAN+rVV10 single point with independent-particle optics, 2 runs (11 atoms, 150 k-points, spin-polarised): 2.4 min (1 k-point for the optics, 29 empty bands) and 4.4 min (63 empty bands, k·p interpolation between the k-points) on 16 vCPUs (Intel Xeon).", "Together these used 5.9 vCPU-hours."]}}